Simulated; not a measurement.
{"formula": "AlN", "space_group": "F-43m", "property": "the optical frequencies, with the atoms that move in each", "method": {"name": "lattice dynamics at Γ, starting from the crystal as relaxed in optB88-vdW", "program": "VASP 6.6.1", "run_in": "optB88-vdW", "as_run": ["VASP calculated the vibrations at Γ from displacements in optB88-vdW, for the relaxed crystal."], "in_general": "The harmonic frequencies at the zone centre of the primitive cell are calculated in the ground state's own method and magnetic order, for a metal or an insulator. They leave out the longitudinal shift, anharmonicity and the rest of the zone, so they can't show that a crystal is stable. Against 15 or more crystals' measurements, r²SCAN's and HSE06's highest frequency was typically 2 or 3% off, more if soft. Our DFT code gives the force constants, or VASP the forces on displaced atoms, from which our own scripts take them. The scripts impose the crystal's symmetry and the acoustic sum rule, and find the modes."}, "notes": ["VASP calculated the vibrations at Γ from displacements in optB88-vdW, for the relaxed crystal."], "structure": {"cell": {"a": 4.395}, "sites": [["Al", "4a", 0, 0, 0], ["N", "4c", 0.25, 0.25, 0.25]], "relaxed_in": "optB88-vdW", "starting_structure": "a calculated one from the Materials Cloud three-dimensional crystals database, as copied in the data set Massive Atomic Diversity"}, "values": {"lowest_optical_vibration_at_Γ_in_cm⁻¹": 646, "highest_vibration_at_Γ_without_the_longitudinal_shift_in_cm⁻¹": 646}, "notes_on_the_results": {"notes": ["Optical vibrations at Γ in cm⁻¹: 646 (×3). Its kinetic energy is 66% N and 34% Al. In a polar crystal these are the transverse frequencies.", "Each element's frequency in cm⁻¹, if one of its atoms moved in every primitive cell, all in step, with the other atoms held, as a root mean square over sites and directions: Al 378 and N 524. That leaves out the forces between an atom and its own copies, the nearest 3.1 Å away, so an atom that moved alone could be far faster. The root mean square of all the frequencies at Γ, with the three acoustic ones as zero, is 457 cm⁻¹."]}, "run_times": {"this_calculation": ["VASP, optB88-vdW forces in one displaced cell for Γ phonons, 2 runs (2 atoms, 432 k-points): 11 to 15 s each on 16 vCPUs."]}}